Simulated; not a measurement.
{"formula": "Sc5CoIn4", "space_group": "P4/mmm", "property": "optical response and colour of a metal", "method": {"name": "r²SCAN", "program": "dft", "known_error": "In our tests on 21 metals, its reflectance near 633 nm missed the measured one by 4 percentage points in the median, but by 19 to 28 in copper, TiN and AuAl₂, and in an earlier test by 38 in VN."}, "notes": ["The spectrum is that of independent particles, without local fields or spin–orbit coupling. The free electrons' damping isn't calculated, but taken as 0.1 eV. The transitions between bands are smeared by 0.1 eV, and their lifetimes, which would smooth peaks and dips, are left out.", "A reflectance is a flat surface's at normal incidence, and the colour is that of its mirror reflection in daylight. They and ε are means over polarisations. The film is free-standing and has that mean ε, and the sunlight is AM1.5G. The sphere is far smaller than the wavelength, and a value for a range is a mean over photon energy. The dip is the lowest clear local minimum from 390 to 750 nm, and its place is only rough.", "These are the figures of the magnetic order that is given, and can change much with that order. The plasma energy and colour can be far off if the moments are false.", "The lowest plasmon is taken as the first energy at which ε₁ rises through zero with an ε₂ under 2, or under 5 if that zero is sharp. The strongest peak of energy loss can lie far higher. Over 8 eV ε₁ often grazes zero, so the plasmon can be many eV wide, and another zero could have counted. Its energy hasn't been tested against measurement.", "The remaining notes are on the crystal's structure and ground state.", "r²SCAN puts the magnetic metals Cr, Fe and Co too low in energy beside many of their compounds, so one that has been made can seem unstable, most of all where that element is among its competing phases.", "r²SCAN can give a metal moments that are too large, or that the real one lacks, and can choose the wrong order."], "caution": "The crystal's structure or ground state is in some doubt; see the notes after the results.", "values": {"unscreened_plasma_energy_of_free_electrons_eV": 3.74, "least_unscreened_plasma_energy_over_polarisations_eV": 2.62, "polarisation_of_plasmon_and_onset": "across c", "lowest_plasmon_eV": 13.06, "interband_onset_eV": null, "reflectance_percent": {"450 nm": 51, "550 nm": 49, "633 nm": 45, "650 nm": 45}, "permittivity_at_633_nm": {"ε1": 5.9, "ε2": 16}, "dip_in_reflectance": {"wavelength_nm": 630, "reflectance_percent": 45}, "interband_ε2": {"0.5 eV": 41, "0.75 eV": 32, "1 eV": 25, "1.25 eV": 20, "1.5 eV": 16, "2 eV": 16, "3 eV": 15, "5 eV": 9.9}, "colour_CIELAB": {"L*": 75, "a*": -1, "b*": -3, "C*": 3}, "sunlight_absorbed_by_an_opaque_piece_percent": 47, "daylight_through_a_10_nm_film_percent": 25, "width_of_hyperbolic_range_eV": 0.0, "absorption_of_a_small_sphere_in_water_um2_per_um3": {"400 to 700 nm": 14, "700 to 1350 nm": 7.0}, "mean_interband_ε2_from_800_to_2500_nm": 26}, "structure": {"cell": {"a": 3.249, "c": 19.94}, "sites": [["Sc", "1a", 0, 0, 0], ["Sc", "2g", 0, 0, 0.2141], ["Sc", "2g", 0, 0, 0.4247], ["Co", "1d", 0.5, 0.5, 0.5], ["In", "2h", 0.5, 0.5, 0.1069], ["In", "2h", 0.5, 0.5, 0.3188]], "relaxed_in": "r²SCAN", "starting_structure": "a calculated one from the Alexandria database"}, "ground_state": {"method": "r²SCAN", "program": "dft", "energy_above_hull_meV_per_atom": 3, "magnetic_order": "ferrimagnetic", "kind_of_order_is_decided_in_this_method": false}, "notes_on_the_results": {"notes": ["The free electrons' plasma energy is 3.74 eV (4.2 across c and 2.6 along c). The plasmon is given for light polarised across c, where the crystal conducts best. That polarisation's ε₁ first rises through zero at 1.36 eV, but with an ε₂ of 17 that is too damped to count as a plasmon. The lowest zero that is sharp, or has little loss, is the plasmon at 13.06 eV.", "For light polarised across c, the ε₂ of the transitions between bands is already over 1 at 0.3 eV, the lowest energy that is looked at, so no onset is given. A clear window, in which it stays under 1 just above the plasmon, is looked for only where the plasmon lies under 5 eV.", "The absorption of a small sphere of it in water has no strong, clear peak between 0.5 and 5 eV, but rises to 52 μm² per μm³ by 5 eV. The sphere's plasmon needs ε₁ near −3.5 and a small ε₂.", "From 2.78 eV to 3.10 eV, ε₁ is negative for one polarisation and positive for another, and that is the widest of several such stretches. But to count as hyperbolic it has to be larger in size than ε₂ in both, and no such range is 0.05 eV wide. Within that stretch it comes nearest at 2.81 eV, where ε is −0.90 + 19i across c and 0.55 + 15i along c.", "The remaining notes are on the crystal's structure and ground state.", "The magnetic order is undecided, since the lowest states are too close to rank with confidence."]}, "run_times": {"this_property": ["r²SCAN single point with independent-particle optics (10 atoms, 484 k-points, 242-point k-mesh for the optics, 156 bands, k·p interpolation between the k-points, spin-polarised): 76 s on 16 vCPUs (AMD EPYC)."]}}